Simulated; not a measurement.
{"title": "HCl splitting its H–Cl bond, from starts over In and PH, on InP(100)-(2×2), ending in P dimers with one H each", "sort": "an etchant's dissociation", "process": "chemical etching, by neutral molecules or atoms in a vacuum, with no ions, light or solvent", "equation": "*PH + HCl(g) → Cl (on 2 In) + *PH–H", "notation": "A star marks an atom that is bound to the rest of the solid, a dot a dangling bond, and (g) one molecule or atom in the gas.", "surface": "InP(100)-(2×2), ending in P dimers with one H each.", "molecules": ["HCl, hydrogen chloride"], "series": [{"series": "A molecule parts over two of the surface's atoms (the proton's relay: none; the surface: InP(100)-(2×2), ending in P dimers with one H each; the atoms to which its halves are drawn: In and PH)", "what_changes": "the etchant", "here": "HCl"}, {"series": "A molecule parts over two of the surface's atoms (the etchant: HCl; the surface: InP(100)-(2×2), ending in P dimers with one H each; the atoms to which its halves are drawn: In and PH)", "what_changes": "the proton's relay", "here": "none"}], "method": {"slab": "The slab was cut from the bulk crystal, with 9 atomic layers and a back of P dimers with one H each, which fills its bands. The lowest 4 layers and their H are held. For this record DFT relaxed all but the 36 held atoms of the slab's 80 (In₃₂P₄₀H₈), in a periodic cell of 11.77 by 11.77 Å at 90° (1.39 nm²) that is 27.5 Å high.", "dft": "Plane-wave PAW DFT, with a cutoff of 510 eV (around which the plane waves fade out), a 2×2 mesh of k-points shifted from Γ by 0.5 and 0.5 of a step, Gaussian smearing of 0.01 eV and a dipole correction. Each gas is one molecule in a box, at the same cutoff. Structures were converged on r²SCAN+rVV10's own forces, to 0.03 eV/Å unless a doubt says otherwise, by our optimiser, in which a learned potential only chooses the next point. Each energy is then a single point with a search for lower electronic states, magnetic ones included. The values in HSE06-D3(BJ), rev-vdW-DF2, RPBE and ωB97M-V are such single points on r²SCAN+rVV10's structures, and not those methods' own minima or saddles. RPBE has no dispersion term, so can put a state that dispersion binds, as it does a large adsorbed molecule, far too high.", "search": "Paths were searched with the potential PET-MAD (PET-MAD-S 1.6, learned from r²SCAN without spin), with D3(BJ) added. From 2 choices of reacting atoms it relaxed 97 poses with the bonds half made, tried to climb from 3 of them to saddles, and drove the bonds from 10 other starts, and found 13 paths, repeats included. The choices were of these sorts: over two bonded atoms; over two atoms that aren't bonded. 5 of the lowest paths were then tried in DFT. The record gives one that runs downhill from the gas if there is one, and otherwise the lowest, preferring those without side reactions. Each saddle has a negative curvature in DFT, and was followed down on both sides. A lower path, or another reaction altogether, may exist. Any barrier between the gas and the path's start wasn't searched for in DFT. Beside those counts, a second search from 23 new starts, with another learned potential, offered DFT two further paths.", "zero_point_terms": "They are harmonic, from the vibrations of 10 atoms at and around the reacting bonds, with all the others held.", "warnings": "The optimiser's points go through the program's interface for dynamics, which can warn of a trajectory's energy whenever the search jumps to an unrelated structure. A real change of electronic state at a given structure shows against its single point, and is then listed as a doubt."}, "known_errors": ["This sort of step hasn't been checked against measurements. Where 17 saddles from the same search were set against experiments, mostly for small molecules on silicon and metals, r²SCAN+rVV10's energy from the gas was off by 0.38 eV on average (70% of their mean size), and too low in 16.", "In a random 44 steps with a whole barrier, a harder search from another seed moved that by a mean 0.04 eV (3%), and lowered no highest saddle by over 0.05 eV, but in two it found only a barrier 0.3 or 0.5 eV (5 or 48%) higher. Of eight with a partial or stray path, it lowered one by 1.05 eV (75% of those barriers' mean). Of 11 with no barrier, it gave a saddle in one. ", "Energies are electronic ones, extrapolated to no smearing, with no zero-point, thermal or entropy terms and no spin–orbit coupling. They hold for this slab and coverage, and the slab's size wasn't varied for this case."], "reacting_bonds": {"mechanism_searched": "The molecule's Cl is drawn towards In, but may end elsewhere. Its H goes to PH.", "site_and_mechanism": "over two bonded atoms", "bonds_to_form": ["P69–H82"], "bonds_to_break": ["Cl81–H82"], "pairs_that_the_search_drew_together": ["In57–Cl81"]}, "outcome": "One saddle was found on the path.", "values": [{"quantity": "barrier", "definition": "The energy of the saddle less that of the path's start.", "eV": {"r²SCAN+rVV10": 0.62, "HSE06-D3(BJ)": 0.74, "rev-vdW-DF2": 0.58, "RPBE": 0.65, "ωB97M-V": 0.83}, "agreement": "The slab's 4 methods with dispersion span 0.25 eV, or 40% of r²SCAN+rVV10's value.", "zero_point_term_to_add_eV": {"r²SCAN+rVV10": -0.06}}, {"quantity": "saddle's energy from the gas", "definition": "The energy of the saddle less that of the reactants apart. It's negative where the saddle lies below the gas's level.", "eV": {"r²SCAN+rVV10": 0.22, "HSE06-D3(BJ)": 0.3, "rev-vdW-DF2": 0.22, "RPBE": 0.61, "ωB97M-V": 0.47}, "agreement": "The slab's 4 methods with dispersion agree on the sign, and span 0.25 eV, or 114% of r²SCAN+rVV10's value. RPBE, without dispersion, has the same sign as r²SCAN+rVV10.", "zero_point_term_to_add_eV": {"r²SCAN+rVV10": -0.03}}, {"quantity": "reverse barrier", "definition": "The energy of the saddle less that of the path's end.", "eV": {"r²SCAN+rVV10": 1.27, "HSE06-D3(BJ)": 1.24, "rev-vdW-DF2": 1.2, "RPBE": 1.35, "ωB97M-V": 1.55}, "agreement": "The slab's 4 methods with dispersion span 0.35 eV, or 28% of r²SCAN+rVV10's value.", "zero_point_term_to_add_eV": {"r²SCAN+rVV10": -0.09}}, {"quantity": "adsorption energy", "definition": "The energy of the path's start less that of the reactants apart. It's negative where the gas binds, before it reacts. Only places near the reacting sites were searched.", "eV": {"r²SCAN+rVV10": -0.4, "HSE06-D3(BJ)": -0.44, "rev-vdW-DF2": -0.36, "RPBE": -0.04, "ωB97M-V": -0.36}, "agreement": "The slab's 4 methods with dispersion agree on the sign, and span 0.08 eV, or 20% of r²SCAN+rVV10's value. RPBE, without dispersion, has the same sign as r²SCAN+rVV10.", "zero_point_term_to_add_eV": {"r²SCAN+rVV10": 0.03}}, {"quantity": "reaction energy", "definition": "The energy of the path's end less that of the reactants apart. It's negative where the step releases energy. The product is the minimum in which this path ends, and may not be the lowest.", "eV": {"r²SCAN+rVV10": -1.05, "HSE06-D3(BJ)": -0.95, "rev-vdW-DF2": -0.99, "RPBE": -0.74, "ωB97M-V": -1.08}, "agreement": "The slab's 4 methods with dispersion agree on the sign, and span 0.13 eV, or 12% of r²SCAN+rVV10's value. RPBE, without dispersion, has the same sign as r²SCAN+rVV10.", "zero_point_term_to_add_eV": {"r²SCAN+rVV10": 0.05}}], "rate_constants": {"about": "log₁₀ of rates in s⁻¹ over one saddle at one site, by harmonic transition-state theory. Each takes its method's energies, and r²SCAN+rVV10's quantum vibrations of the atoms that the zero-point terms cover, with those under 50 cm⁻¹ raised to that. The spread is that of the methods with dispersion. It isn't the whole error, since tunnelling, other paths, anharmonic motion and the other atoms' entropy are left out. None is given where a barrier is too low for the theory, or from a molecule that the method binds by under 3kT. They haven't been checked against measurements, and aren't rates of growth or etching.", "tables": [{"of": "From the gas over the saddle. It's for a free site and an ideal gas at 1 Torr, and holds while adsorbed molecules mostly desorb again. None is given where they would mostly fill the site.", "rates": [{"celsius": 25, "log10_per_second": {"r²SCAN+rVV10": -0.1, "HSE06-D3(BJ)": -1.4, "rev-vdW-DF2": -0.1, "RPBE": -6.7, "ωB97M-V": -4.4}, "spread_in_decades": 4.3}, {"celsius": 250, "log10_per_second": {"r²SCAN+rVV10": 1.2, "HSE06-D3(BJ)": 0.5, "rev-vdW-DF2": 1.3, "RPBE": -2.5, "ωB97M-V": -1.2}, "spread_in_decades": 2.5}, {"celsius": 600, "log10_per_second": {"r²SCAN+rVV10": 2.1, "HSE06-D3(BJ)": 1.6, "rev-vdW-DF2": 2.1, "RPBE": -0.2, "ωB97M-V": 0.6}, "spread_in_decades": 1.5}]}, {"of": "From the path's start over the saddle. The molecule can desorb instead, so this doesn't rank gases by how readily they react.", "rates": [{"celsius": 25, "log10_per_second": {"r²SCAN+rVV10": 2.8, "HSE06-D3(BJ)": 0.9, "rev-vdW-DF2": 3.6, "RPBE": null, "ωB97M-V": -0.7}, "spread_in_decades": 4.3}, {"celsius": 250, "log10_per_second": {"r²SCAN+rVV10": 6.9, "HSE06-D3(BJ)": 5.8, "rev-vdW-DF2": 7.3, "RPBE": null, "ωB97M-V": 4.9}, "spread_in_decades": 2.4}, {"celsius": 600, "log10_per_second": {"r²SCAN+rVV10": 9.1, "HSE06-D3(BJ)": 8.4, "rev-vdW-DF2": 9.3, "RPBE": null, "ωB97M-V": 7.9}, "spread_in_decades": 1.4}]}, {"of": "Backwards from the path's end over the saddle.", "rates": [{"celsius": 25, "log10_per_second": {"r²SCAN+rVV10": -7.9, "HSE06-D3(BJ)": -7.5, "rev-vdW-DF2": -6.8, "RPBE": -9.3, "ωB97M-V": -12.7}, "spread_in_decades": 5.9}, {"celsius": 250, "log10_per_second": {"r²SCAN+rVV10": 0.7, "HSE06-D3(BJ)": 0.9, "rev-vdW-DF2": 1.3, "RPBE": -0.1, "ωB97M-V": -2.1}, "spread_in_decades": 3.4}, {"celsius": 600, "log10_per_second": {"r²SCAN+rVV10": 5.3, "HSE06-D3(BJ)": 5.4, "rev-vdW-DF2": 5.6, "RPBE": 4.8, "ωB97M-V": 3.6}, "spread_in_decades": 2.0}]}]}, "notes": ["A separate search over sites and conformers found no product of this equation alone that lies more than 0.05 eV below this path's."], "states": {"about": "All of these are r²SCAN+rVV10's, unless a key names another method. An atom's number is its place in the cell, and a bonded neighbour is any atom within about 1.3 times the sum of the covalent radii, which at a saddle can be a mere contact. Energies count from the surface before the step, with any arriving gas far away. An imaginary wavenumber is from DFT's curvature along a direction that the optimiser's model gave, so its size is a lower limit. Stiff vibrations are the harmonic ones above 1300 cm⁻¹, of the atoms around the reacting bonds alone. Bader's charges are left out where their basins were doubtful, and on a slab with covalent bonds between like atoms, where their signs can mislead. Löwdin's are on another scale, and are too positive by the electrons that their orbitals miss, as their mean shows. A slab's gap and edges are those of the whole thin slab at its k-points, surface states and underside included, so they aren't the material's own. Those points omit Γ, so they can overstate even the slab's gap, and serve only to compare states. Where a molecule has no bound empty level, its LUMO is a state of its box. The dipole is the whole cell's, and is positive where its positive end is on top.", "in_order": [{"state": "the surface before the step", "is": "a minimum", "stiff_vibrations_per_cm": [2394], "bonded_neighbours_Å": {"In57": "P54 2.54, P70 2.57, P49 2.61, P69 2.64", "P69": "H79 1.42, P66 2.24, In64 2.64, In57 2.64"}, "loewdin_charges_e": {"In57": 0.3, "P69": 0.06, "mean of all atoms": 0.03}, "gap_eV": {"r²SCAN+rVV10": 1.31, "HSE06-D3(BJ)": 1.73}, "band_edges_from_the_vacuum_eV": {"r²SCAN+rVV10": {"highest_filled": -5.02, "lowest_empty": -3.7}, "HSE06-D3(BJ)": {"highest_filled": -5.25, "lowest_empty": -3.52}}, "dipole_e_Å": 0.02}, {"state": "the arriving gas", "is": "a molecule of HCl", "lengths_Å": {"Cl81–H82": 1.28}, "stiff_vibrations_per_cm": [2972], "bonded_neighbours_Å": {"Cl81": "H82 1.28", "H82": "Cl81 1.28"}, "loewdin_charges_e": {"Cl81": -0.19, "H82": 0.28, "mean of all atoms": 0.05}, "homo_lumo_gap_eV": {"r²SCAN+rVV10": 7.77, "HSE06-D3(BJ)": 8.29}}, {"state": "the path's start", "is": "a minimum", "energy_eV": -0.4, "lengths_Å": {"P69–H82": 4.05, "Cl81–H82": 1.32, "In57–Cl81": 6.08}, "stiff_vibrations_per_cm": [2306, 2399], "bonded_neighbours_Å": {"In57": "P54 2.54, P70 2.57, P49 2.61, P69 2.64", "P69": "H79 1.41, P66 2.24, In64 2.63, In57 2.64", "Cl81": "H82 1.32", "H82": "Cl81 1.32"}, "loewdin_charges_e": {"In57": 0.3, "P69": 0.07, "Cl81": -0.2, "H82": 0.23, "mean of all atoms": 0.03}, "gap_eV": {"r²SCAN+rVV10": 1.32, "HSE06-D3(BJ)": 1.74}, "dipole_e_Å": -0.07}, {"state": "the saddle", "is": "a saddle", "energy_eV": 0.22, "lengths_Å": {"P69–H82": 1.8, "Cl81–H82": 1.48, "In57–Cl81": 4.53}, "angles_deg": {"Cl81–H82–P69": 160}, "imaginary_wavenumber_per_cm": 258, "stiff_vibrations_per_cm": [2379], "bonded_neighbours_Å": {"In57": "P54 2.53, P70 2.57, P49 2.63, P69 2.65", "P69": "H79 1.42, H82 1.80, P66 2.23, In57 2.65", "Cl81": "H82 1.48, In64 3.00", "H82": "Cl81 1.48, P69 1.80"}, "loewdin_charges_e": {"In57": 0.29, "P69": 0.01, "Cl81": -0.28, "H82": 0.15, "mean of all atoms": 0.03}, "gap_eV": {"r²SCAN+rVV10": 1.32, "HSE06-D3(BJ)": 1.74}, "dipole_e_Å": -0.17, "other_bonds_since_the_reactants": "In64–Cl81 formed, and In64–P69 parted"}, {"state": "the path's end", "is": "a minimum", "energy_eV": -1.05, "lengths_Å": {"P69–H82": 1.42, "Cl81–H82": 3.11, "In57–Cl81": 2.6}, "stiff_vibrations_per_cm": [2356, 2364], "bonded_neighbours_Å": {"In57": "P54 2.53, P70 2.56, P49 2.57, Cl81 2.60", "P69": "H82 1.42, H79 1.42, P66 2.22", "Cl81": "In64 2.60, In57 2.60", "H82": "P69 1.42"}, "loewdin_charges_e": {"In57": 0.43, "P69": 0.1, "Cl81": -0.28, "H82": 0.02, "mean of all atoms": 0.03}, "gap_eV": {"r²SCAN+rVV10": 1.34, "HSE06-D3(BJ)": 1.76}, "dipole_e_Å": -0.09, "other_bonds_since_the_reactants": "In64–Cl81 formed, and In57–P69 and In64–P69 parted"}]}, "structures": {"about": "Positions in Å of the reacting groups and the atoms that hold them, with the vacuum along +z. The minima and saddles are r²SCAN+rVV10's. The slab is periodic in its plane, so two bonded atoms may be printed a cell apart.", "the path's start": "P49 7.36 4.41 16.14; P54 4.42 7.36 15.62; In57 5.82 6.13 17.34; In64 2.72 3.02 17.34; P66 2.12 6.73 18.90; P69 3.67 5.16 18.53; P70 6.72 7.97 18.89; H79 4.00 4.83 19.86; Cl81 3.85 1.18 20.27; H82 2.60 1.57 20.07", "the saddle": "P49 7.30 4.43 16.15; P54 4.38 7.40 15.62; In57 5.73 6.15 17.36; In64 2.63 2.71 17.32; P66 1.98 6.93 18.95; P69 3.64 5.45 18.83; P70 6.71 7.98 18.88; H79 4.25 5.77 20.08; Cl81 4.50 2.44 19.66; H82 3.84 3.74 19.35", "the path's end": "P49 7.43 4.38 16.07; P54 4.33 7.34 15.73; In57 5.94 6.10 17.25; In64 2.72 2.89 17.28; P66 1.16 7.68 18.99; P69 2.38 6.62 20.52; P70 6.71 7.92 18.88; H79 1.44 6.83 21.57; Cl81 4.38 4.45 18.54; H82 1.96 5.28 20.31"}, "run_times": ["search for the step's paths with the learned potential PET-MAD and D3(BJ) (82 atoms): 1,105 s on 16 vCPUs (AMD EPYC).", "starts for a second search with the learned potential PET-MAD and D3(BJ) (82 atoms): 235 s on 8 vCPUs (AMD EPYC).", "searches for saddles and their ends with a learned potential, and not DFT (82 atoms): 37 s on one shared H100.", "single points on a second search's paths with the learned potential PET-MAD and D3(BJ) (82 atoms): 30 s on 4 vCPUs (AMD EPYC).", "r²SCAN+rVV10 relaxation, with the learned potential PET-MAD choosing the steps, 6 runs (80 to 82 atoms): 52 to 265 s each on 16 vCPUs (AMD EPYC, Intel Xeon, Intel Xeon Platinum 8488C).", "r²SCAN+rVV10 single point, with a search for lower electronic states, 9 runs (80 to 82 atoms): 94 to 269 s each on 16 vCPUs (AMD EPYC, AMD EPYC 9R45, Intel Xeon).", "r²SCAN+rVV10 relaxation of a molecule in the DFT code, with the learned potential PET-MAD choosing the steps (2 atoms): 11 s on 8 vCPUs (AMD EPYC).", "r²SCAN+rVV10 single point of a molecule in the DFT code, with a search for lower electronic states (2 atoms): 14 s on 8 vCPUs (AMD EPYC).", "r²SCAN+rVV10 search for saddles and their ends in the DFT code, with the learned potential PET-MAD choosing the steps (82 atoms): 1,382 s on 16 vCPUs (AMD EPYC).", "search for the lowest product with the learned potential PET-MAD and D3(BJ) (82 atoms): 321 s on 16 vCPUs (AMD EPYC).", "rev-vdW-DF2 single point of a molecule in the DFT code, with a search for lower electronic states (2 atoms): 8 s on 8 vCPUs (AMD EPYC).", "RPBE single point of a molecule in the DFT code, with a search for lower electronic states (2 atoms): 5 s on 8 vCPUs (AMD EPYC).", "HSE06-D3(BJ) single point of a molecule in the DFT code, with a search for lower electronic states (2 atoms): 11 s on 8 vCPUs (AMD EPYC).", "ωB97M-V single point of a molecule in the DFT code, with a search for lower electronic states (2 atoms): 29 s on 8 vCPUs (AMD EPYC).", "rev-vdW-DF2 single point, with a search for lower electronic states (80 atoms): 420 s on 16 vCPUs (Intel Xeon).", "RPBE single point, with a search for lower electronic states (80 atoms): 112 s on 16 vCPUs (AMD EPYC).", "HSE06-D3(BJ) single point, with a search for lower electronic states (80 atoms): 1,949 s on 16 vCPUs (Intel Xeon).", "ωB97M-V single point, with a search for lower electronic states (80 atoms): 6,087 s on 16 vCPUs (Intel Xeon).", "rev-vdW-DF2 single points on 3 structures in the DFT code, with a search for lower electronic states (82 atoms): 692 s on 16 vCPUs (Intel Xeon Platinum 8488C).", "RPBE single points on 3 structures in the DFT code, with a search for lower electronic states (82 atoms): 225 s on 16 vCPUs (Intel Xeon).", "HSE06-D3(BJ) single points on 3 structures in the DFT code, with a search for lower electronic states (82 atoms): 3,859 s on 16 vCPUs (Intel Xeon).", "ωB97M-V single points on 3 structures in the DFT code, with a search for lower electronic states (82 atoms): 22,540 s on 16 vCPUs (Intel Xeon).", "r²SCAN+rVV10 force constants by finite differences in the DFT code, 4 runs (80 to 82 atoms): 1,376 to 2,109 s each on 16 vCPUs (AMD EPYC, Intel Xeon).", "r²SCAN+rVV10 force constants by finite differences in the DFT code (2 atoms): 21 s on 8 vCPUs (AMD EPYC)."]}